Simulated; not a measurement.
{"formula": "Rb2HgTe", "space_group": "Fm-3m", "property": "relaxed structure and formation energy", "method": {"name": "r²SCAN+rVV10", "program": "our DFT code"}, "notes": ["A learned potential took the relaxation's first steps, and DFT finished it. No distortion of lower symmetry was looked for, except any that an order of spins or orbitals brings, so the crystal may be unstable against one.", "The values with spin–orbit coupling rest on a further run, with no atom moved. All the others leave it out. In our tests on six compounds, our DFT code and VASP differed by 0.01 eV per atom on average in the coupling's effect on the formation energy.", "The hull is built from a list of measured and predicted phases of these elements, in the same method. Most of those were relaxed by a learned potential and then loosely by DFT, which in a few left the potential's cell as it was.", "The formation energy is relative to bcc Rb, solid Hg and trigonal Te.", "Our list of phases has no other structure of this formula, so none was compared.", "The gap in r²SCAN+rVV10 is typically 20 to 30% too narrow, by our tests.", "With spin–orbit coupling a gap in r²SCAN+rVV10 is usually too narrow, so it needn't be nearer the real one than the gap without."], "values": {"formation_energy_eV_per_atom": -0.896, "energy_above_hull_meV_per_atom": 6, "cohesive_energy_eV_per_atom": 2.12, "band_gap_eV": 2.33, "gap_is_direct": false, "least_direct_gap_eV": 2.35, "density_g_per_cm3": 5.39, "volume_Å3_per_atom": 38.45, "magnetic_order": "none", "formation_energy_with_spin_orbit_eV_per_atom": -0.878, "band_gap_with_spin_orbit_eV": 1.95, "least_direct_gap_with_spin_orbit_eV": 1.95, "dimensions_of_bonding": 3, "is_polar": false, "nearest_neighbours_Å": {"Rb–Hg": 3.68, "Rb–Te": 3.68}, "neighbours": {"Rb": "4 Te at 3.68 Å and 4 Hg at 3.68 Å [RbTe₄ tetrahedron]", "Hg": "8 Rb at 3.68 Å [cube]", "Te": "8 Rb at 3.68 Å [TeRb₈ cube]"}, "lowest_mixture_of_other_formulas": [{"formula": "Rb2Te", "space_group": "Pnma", "share_of_atoms": 0.62, "formation_energy_eV_per_atom": -1.198, "structure_is_from": "the Materials Project"}, {"formula": "RbHg11", "space_group": "Pm-3m", "share_of_atoms": 0.261, "formation_energy_eV_per_atom": -0.114, "structure_is_from": "the Materials Project"}, {"formula": "Rb6HgTe4", "space_group": "P6_3mc", "share_of_atoms": 0.12, "formation_energy_eV_per_atom": -1.086, "structure_is_by_analogy": true}], "energy_above_that_mixture_meV_per_atom": 6}, "structure": {"cell": {"a": 8.505}, "sites": [["Rb", "8c", 0.25, 0.25, 0.25], ["Hg", "4a", 0, 0, 0], ["Te", "4b", 0.5, 0.5, 0.5]], "relaxed_in": "r²SCAN+rVV10", "before_relaxation": {"source": "a calculated one from the Alexandria database", "space_group": "Fm-3m", "cell": {"a": 8.71}, "sites": [["Rb", "8c", 0.25, 0.25, 0.25], ["Hg", "4a", 0, 0, 0], ["Te", "4b", 0.5, 0.5, 0.5]]}}, "notes_on_the_results": {"notes": ["The relaxed crystal is itself among the listed phases, one built by analogy with a form of Cs₂HgTe.", "No moments survive from a start with parallel spins.", "The band gap is indirect, from L to a point near k = (0.46, 0.02, 0.02). The least direct gap lies at L. Here k is in the reciprocal axes of the conventional cell."], "on_the_method": {"known_error": "On compounds with a large volume per atom in our tests, it missed measured formation enthalpies by 0.06 eV per atom and volumes by 1.7% on average. Its competing phases and elements may have used any of our builds. Put on one zero, their energies agreed within 0.13 meV per atom in nine of ten, but about one magnetic run in fifty ended in another state."}}, "run_times": {"relaxation_and_ground_state": ["The learned potential PET-MAD, first guess at the structure, which DFT may not use (4 atoms): 10 s on 4 vCPUs (AMD EPYC).", "Our DFT code, r²SCAN+rVV10 single point, 2 runs (4 atoms, 4×4×4 k-mesh): 5 s (spin-polarised) and 6 s on 4 vCPUs (Intel Xeon).", "Our DFT code, r²SCAN+rVV10 relaxation, 2 runs (4 atoms): 7 s (6×6×6 k-mesh, 2 steps) and 10 s (4×4×4 k-mesh, 4 steps) on 4 vCPUs (Intel Xeon).", "Our DFT code, r²SCAN+rVV10 single point with band energies, 3 runs (4 atoms, 4×4×4 k-mesh): from 5 s (bands at 25 k-points) to 7 s (bands at 32 k-points) on 4 vCPUs (Intel Xeon), summing to 17 s.", "Our DFT code, r²SCAN+rVV10+SOC single point with band energies (4 atoms, 4×4×4 k-mesh, bands at 9 k-points): 7 s on 4 vCPUs (Intel Xeon).", "Our DFT code, r²SCAN+rVV10+SOC single point with band energies (4 atoms, 4×4×4 k-mesh, with a search for the band edges over many further k-points): 4 s on 16 vCPUs (Intel Xeon).", "Together these used 5.2 vCPU-minutes."]}}